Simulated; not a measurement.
{"formula": "CuNiSbS3", "space_group": "P2_12_12_1", "property": "orbital make-up of the electronic states", "method": {"name": "r²SCAN, with Löwdin's projections of the states", "program": "our DFT code", "known_error": "In our tests on 61 crystals, our DFT code and VASP agreed within 0.05 eV on a centre and 1 point on a share nine times in ten, but another choice of orbitals often changes a share by 10 to 60% of itself, and typically moves a centre by 0.1 eV, or by 0.3 for an early metal's d and 0.7 for a metal's p."}, "notes": ["Our DFT code projects the states on free atoms' orbitals, made orthogonal by Löwdin's method, and our own script averages over energy, so counts and shares are approximate.", "A shell's centre is the mean energy of the middle 80% of its filled states, over all its element's atoms, and its marks are the means around their 10% and 90% points. Its count includes its share of the bonds, so a formally empty shell has one too.", "Energies are from the valence-band top, and states are counted down to −12 eV, or −17 for Sb 5s, Sb 5p and S 3p. A shell may have gaps between its marks, so its centre is a mean and needn't be a level. Weight in a distant band can pull a mark far out, and the centre too.", "The shares of the highest filled and the lowest empty state are means over any states that are degenerate with them. Those within 0.3 eV can differ, since a flatter band nearby can outweigh that state.", "The rest of the states lies in shells that aren't named, such as most elements' outer s, or in no orbital, as between the atoms. Most metals' empty p shells aren't projected on, so their neighbours' counts and shares take in part of that weight.", "These states are calculated without spin–orbit coupling, which would split Sb 5p.", "The remaining notes are on the crystal's structure and ground state.", "r²SCAN puts Cu's and Ag's filled d levels too high, so such a compound's gap is typically 0.6 to 1.1 eV too narrow, and can close."], "values": {"filled_shells": {"Cu 3d": {"electrons_per_atom": 9.7, "centre_eV": -2.16, "lower_mark_eV": -4.1, "upper_mark_eV": -0.8}, "Ni 3d": {"electrons_per_atom": 8.7, "centre_eV": -1.83, "lower_mark_eV": -4.3, "upper_mark_eV": -0.7}, "Sb 5s": {"electrons_per_atom": 1.8, "centre_eV": -8.86, "lower_mark_eV": -13.8, "upper_mark_eV": -2.7}, "Sb 5p": {"electrons_per_atom": 2.5, "centre_eV": null, "lower_mark_eV": null, "upper_mark_eV": -1.3}, "S 3p": {"electrons_per_atom": 4.7, "centre_eV": -4.07, "lower_mark_eV": -6.5, "upper_mark_eV": -1.0}}, "shares_within_0.3_eV_of_the_valence_band_top_percent": {"S 3p": 39, "Cu 3d": 26, "Ni 3d": 24, "Sb 5p": 3, "Sb 5s": 3, "the rest": 4}, "shares_within_0.3_eV_of_the_conduction_band_bottom_percent": {"Ni 3d": 36, "S 3p": 33, "Sb 5p": 14, "Cu 3d": 6, "the rest": 11}, "shares_of_the_highest_filled_state_percent": {"S 3p": 39, "Ni 3d": 26, "Cu 3d": 21, "Sb 5s": 6, "Sb 5p": 3, "the rest": 4}, "shares_of_the_lowest_empty_state_percent": {"Ni 3d": 39, "S 3p": 23, "Sb 5p": 18, "Cu 3d": 4, "the rest": 16}}, "structure": {"cell": {"a": 4.907, "b": 7.44, "c": 12.326}, "sites": [["Cu", "4a", 0.0201, 0.1209, 0.4366], ["Ni", "4a", 0.0081, 0.6291, 0.7488], ["Sb", "4a", 0.0458, 0.1275, 0.1331], ["S", "4a", 0.2146, 0.1253, 0.9094], ["S", "4a", 0.223, 0.6296, 0.9075], ["S", "4a", 0.2191, 0.3768, 0.7045]], "relaxed_in": "r²SCAN", "starting_structure": "a calculated one from the Materials Project"}, "ground_state": {"method": "r²SCAN", "program": "our DFT code", "energy_above_hull_meV_per_atom": 0, "magnetic_order": "none"}, "notes_on_the_results": {"notes": ["Part of Sb 5p lies far down, among the s bands, which pull its lower mark down to −11.7 eV, and can pull its centre too, which comes out at −4.53 eV, so neither is given as a value."]}, "run_times": {"this_property": ["Our DFT code, r²SCAN single point with density of states (24 atoms, 72 k-points, 480-point k-mesh for the density of states): 97 s on 16 vCPUs (AMD EPYC)."]}}